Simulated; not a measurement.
{"formula": "C6H3N2SBr", "space_group": "P-1", "property": "point defect", "of": {"defect": "Br vacancy"}, "method": {"name": "r²SCAN+rVV10 supercell at one k-point, searched from several starting structures in PBEsol, corrected for its size, and set against HSE06's band edges", "program": "VASP 6.6.1, with our DFT code for the band edges and the permittivity, our DFT code for the search for higher spins, and pydefect 0.10.1 for the correction", "known_error": "Seven anion vacancies' levels were 0.6 eV from measured ones on average; formation energies were 0.5 eV off for Schottky and Frenkel pairs, nearly all in halides, and a like calculation of neutral oxygen vacancies was 0.8 eV off."}, "notes": ["Charges from +3 to −1 were calculated, in a supercell of 104 atoms whose images lie 11.3 Å apart. There, at one mean-value k-point, away from Γ, VASP relaxed eight defect structures with PBEsol, and then, with r²SCAN+rVV10, the best at each charge that the defect held. A relaxation stops, often at its first step in the second functional, once it is predicted to gain under 4 meV more in the first or 8 meV in the second, and that gain is counted. One that runs out of steps may have up to 50 meV left. The size correction (after Kumagai and Oba) uses a static permittivity of 2.6 to 4.1 by axis.", "The remaining notes are on the crystal's structure and ground state.", "In a crystal of molecules, the gap in r²SCAN+rVV10 was typically 35 to 45% narrower than by G₀W₀ in our tests."], "caution": "Some of these results are doubtful; see the notes after them.", "structure": {"cell": {"a": 6.982, "b": 7.142, "c": 7.582, "alpha": 68.84, "beta": 76.25, "gamma": 69.36}, "sites": [["C", "2i", 0.1661, 0.0702, 0.2378], ["C", "2i", 0.1914, 0.2553, 0.0927], ["C", "2i", 0.2012, 0.8892, 0.1953], ["C", "2i", 0.2539, 0.2609, 0.9057], ["C", "2i", 0.2625, 0.8874, 0.0043], ["C", "2i", 0.2908, 0.0762, 0.8589], ["H", "2i", 0.1224, 0.0733, 0.3839], ["H", "2i", 0.1641, 0.3949, 0.1322], ["H", "2i", 0.2769, 0.4016, 0.7961], ["N", "2i", 0.3053, 0.7253, 0.9374], ["N", "2i", 0.3563, 0.0499, 0.6852], ["S", "2i", 0.378, 0.8088, 0.7125], ["Br", "2i", 0.1789, 0.6375, 0.3869]], "relaxed_in": "r²SCAN+rVV10", "starting_structure": "a measured one from the Crystallography Open Database"}, "values": {"host_band_gap_eV": 3.25, "stable_charges": [0], "further_charges_may_be_stable": true, "transition_levels": [], "formation_energy_with_fermi_level_at_valence_band_top_eV": {"0": 2.38, "-1": 5.62}, "formation_energy_with_fermi_level_in_mid_gap_eV": 2.38, "growth_for_these_energies": {"chemical_potentials_from_elements_at_0_K_eV": {"Br": -0.1}, "in_equilibrium_with": ["the phases into which the crystal would decompose, in its place", "elemental S", "solid S₂Br₂ from the Materials Project"]}, "unpaired_electrons": {"0": 1}}, "ground_state": {"method": "r²SCAN+rVV10", "program": "our DFT code", "energy_above_hull_meV_per_atom": 332, "magnetic_order": "none"}, "notes_on_the_results": {"notes": ["Aligned by the mean electrostatic potential, HSE06's valence-band top lies 0.34 eV below r²SCAN+rVV10's, and its conduction-band bottom 0.36 eV above r²SCAN+rVV10's, whose gap is 2.55 eV with the supercell's settings. Unless it is said below, a deep level stays put while those edges move, so its depth changes by that edge's shift.", "The defect seems to be neutral at every Fermi level, with no level in the gap. No negative state was found to be stable in the gap (though −1 misses by under 0.01 eV).", "At a charge of 0, with one unpaired electron and 70% of the atoms' spin on one C, its nearest C (at first 1.89 Å away) moves about 0.1 Å outwards.", "By these energies the crystal can't form from Br₂, H₂ and N₂ at 1000 K and 1 bar (−1.08 eV for Br, −0.71 eV for H and −1.03 eV for N), so, of the growths that its competing phases allow, the one that needs the least of those gases is taken, whether or not it is the best. These energies put the crystal 327 meV per atom above its competing phases of other formulas, so it is taken as level with them, which narrows the chemical potentials' range or fixes them.", "Where a closed shell's last filled and first empty orbitals lay close in energy and were at least partly localised, our DFT code relaxed it in r²SCAN+rVV10 both without spin and as a triplet. For the charge of +1, where they lay 0.08 eV apart, the triplet puts a hole into the valence band, and so isn't counted as a state of the defect; its total energy is 0.34 eV lower than the closed shell's. With the true, wider gap the defect might hold such a triplet, so the spin at +1 is unsure in r²SCAN+rVV10. For the charge of −1, where they lay 0.22 eV apart, the triplet puts an electron into the conduction band, and so isn't counted as a state of the defect; its total energy is 0.20 eV higher than the closed shell's. No state with opposed spins and no net moment was sought.", "For the charge of +1 the higher spin is passed over only for how its spread carriers are counted. With the true, wider gap the defect might hold them otherwise than in r²SCAN+rVV10, and that spin might then be the lower. So the energy at a charge of +1 turns on that, and isn't settled.", "These numbers aren't settled, and are only for information. With the Fermi level at the valence-band top, the formation energy came out at 2.89 eV at a charge of +1.", "No growth is in equilibrium with so unstable a crystal. Its own atoms' chemical potentials are on average 0.33 eV higher than those that are used, and one element's may be many times that, which would shift the formation energies, but not the levels.", "In our runs such a defect very seldom keeps an odd electron at every Fermi level, so another stable charge and its level may well have been missed. HSE06 often makes so wide a gap too narrow, by a few tenths of an eV or, in the widest, by over 2 eV, so levels may lie further from one edge or both than is given, and one just inside the true gap may be missed. The edges' error also passes into the formation energies of charged states, and of those with a shallow or localised carrier."]}, "run_times": {"this_property": ["Our DFT code, r²SCAN single point, 2 runs (26 atoms): 5 s (36 k-points) and 12 s (120 k-points) on 16 vCPUs (AMD EPYC).", "Our DFT code, r²SCAN single point with band energies, 4 runs (26 atoms): from 7 s (36 k-points, bands at 44 k-points) to 12 s (36 k-points, bands at 145 k-points) on 16 vCPUs, summing to 36 s.", "Our DFT code, HSE06 single point with band energies (26 atoms, 36 k-points, bands at 3 k-points): 2.4 min on 16 vCPUs (Intel Xeon).", "Our DFT code, r²SCAN DFPT Γ-point phonons, permittivity and Born charges with their ground state (26 atoms, 48 k-points, further k-points of its own for the field's response): 69 s on 16 vCPUs (Intel Xeon).", "pydefect, finite-size charge corrections, 9 runs: 2 to 4 s each on 4 vCPUs (AMD EPYC), summing to 23 s.", "Our DFT code, r²SCAN+rVV10 relaxation of a supercell's atoms, to compare its spins, 4 runs (103 atoms, 1 k-point): from 2.0 min (4 steps) to 13 min (spin-polarised, 8 steps) on 4 vCPUs (Intel Xeon), summing to 29 min.", "Its runs, timed or not, include those on the perfect crystal, and any on an element, but not those behind its hull of competing phases."]}}